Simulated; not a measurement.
{"formula": "ThTiAsO", "space_group": "P4/nmm", "property": "Bader charges", "method": {"name": "r²SCAN, with Bader's analysis of the density", "program": "our DFT code", "known_error": "In our tests on over 100 crystals, our DFT code's and VASP's mean charges of an element differed by 0.01 e in the median, and by about 0.3 e at most, in perchlorates, where our DFT code's match a calculation with all the electrons."}, "notes": ["A Bader charge is not an oxidation state: in a salt it's usually smaller, and in an alloy it also counts how the atoms share the space.", "Our own script averages the atoms' charges, and gives any maximum of the density on a bond between two like atoms of a non-metal or metalloid to those atoms.", "Electrons between the atoms, as in an electride, count as an atom's unless the density has a maximum there.", "The values leave out spin–orbit coupling.", "The remaining notes are on the crystal's structure and ground state.", "r²SCAN can give a metal moments that are too large, or that the real one lacks, and can choose the wrong order."], "caution": "The crystal's structure or ground state is in some doubt; see the notes after the results.", "structure": {"origin_choice": 2, "cell": {"a": 3.96, "c": 9.129}, "sites": [["Th", "2c", 0.25, 0.25, 0.3523], ["Ti", "2a", 0.75, 0.25, 0], ["As", "2c", 0.25, 0.25, 0.806], ["O", "2b", 0.75, 0.25, 0.5]], "relaxed_in": "r²SCAN", "starting_structure": "a calculated one from the Open Quantum Materials Database"}, "values": {"mean_charges_e": {"Th": 2.35, "Ti": 0.86, "As": -1.84, "O": -1.38}, "mean_basin_volumes_Å3": {"Th": 19.3, "Ti": 13.7, "As": 26.8, "O": 11.8}}, "ground_state": {"method": "r²SCAN", "program": "our DFT code", "energy_above_hull_meV_per_atom": 18, "magnetic_order": "antiferromagnetic"}, "notes_on_the_results": {"notes": ["The remaining notes are on the crystal's structure and ground state.", "In its magnetic order, a distortion shifts atoms by up to 0.01 Å, which is averaged out in the structure that is given.", "The ground state's bands, in r²SCAN, touch or overlap only slightly, and that functional can close a real gap."]}, "run_times": {"this_property": ["Our DFT code, r²SCAN single point with Bader charges (16 atoms, 400 k-points, spin-polarised): 2.4 min on 16 vCPUs (Intel Xeon)."]}}